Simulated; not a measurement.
{"series": "Capture at the levels of Mg_Zn–N_O in wurtzite ZnO", "what_changes": "the charge", "about": "These values are gathered from the members' own records, and the series may have further members that aren't given here. A pair of members is compared in the methods that have both. The methods disagree on it if two put it in opposite orders, each by more than any stated margin, and it's otherwise too close to tell if one is within that margin. Signs are counted likewise. A percentage is null where the mean size is within the margin. Agreement between methods doesn't show that they're right.", "quantities": [{"quantity": "the level above the valence band, in eV", "methods_and_checks": ["DFT, in supercells of 120 to 224 sites, with the screened hybrid HSE06, r²SCAN with 1/ε∞ of exact exchange (DD-r²SCAN), the middle-range hybrid HISS and plain r²SCAN. Each has its own band edges and its own curves, along the line between the two charges' minima. A small v is a vacancy. HSE06's levels passed their lab check, missing 55 measured ones, mostly in Si, Ge and GaN, by 0.13 eV on average (10% of the gap), while HISS's and r²SCAN's failed it. HSE06's differences within a host missed by 0.14 eV, nearly their own mean size, its only three in oxides were about 0.4 eV too shallow, and no gate oxide or silicon nitride was checked."], "members": [{"member": "(+3/+2)", "note": "+2 is never the stable charge. Its own record has further notes. It's outside the gap in r²SCAN.", "HSE06": 0.72, "DD-r²SCAN": 1.23, "HISS": 1.28, "r²SCAN": -0.2}, {"member": "(+1/0)", "note": "+1 is never the stable charge. Its own record has further notes.", "DD-r²SCAN": 0.72, "HISS": 0.76}, {"member": "(0/-1)", "note": "Its own record has further notes.", "HSE06": 1.57, "DD-r²SCAN": 2.13, "HISS": 2.21, "r²SCAN": 0.74}]}, {"quantity": "the mean of the two charges' relaxation energies, in eV", "methods_and_checks": ["DFT, in supercells of 120 to 224 sites, with the screened hybrid HSE06, r²SCAN with 1/ε∞ of exact exchange (DD-r²SCAN), the middle-range hybrid HISS and plain r²SCAN. Each has its own band edges and its own curves, along the line between the two charges' minima. A small v is a vacancy. These missed their lab check: 20 in HSE06, mostly in GaN, were too large by 0.17 eV on average (53% of their mean), as an offset and not a factor, though changes within a host were good to 28%."], "members": [{"member": "(+3/+2)", "note": "+2 is never the stable charge. Its own record has further notes. r²SCAN's rests on an extended curve.", "HSE06": 1.46, "DD-r²SCAN": 1.54, "HISS": 1.62, "r²SCAN": 1.19}, {"member": "(+1/0)", "note": "+1 is never the stable charge. Its own record has further notes. HSE06's and DD-r²SCAN's rest on an extended curve.", "HSE06": 0.71, "DD-r²SCAN": 0.91, "HISS": 1.11}, {"member": "(0/-1)", "note": "Its own record has further notes.", "HSE06": 0.75, "DD-r²SCAN": 0.8, "HISS": 0.87, "r²SCAN": 0.57}], "agreement": {"margin": 0.03, "all methods": {"on_each_member's_sign": {"disagree": 0}}, "DD-r²SCAN against HSE06": {"on_each_member's_sign": {"disagree": 0}, "mean_difference": 0.11, "mean_absolute_difference_as_percent_of_the_mean_size": 11.3, "mean_absolute_difference_in_changes_between_members_as_percent_of_their_mean_size": 20.0}, "HISS against HSE06": {"on_each_member's_sign": {"disagree": 0}, "mean_difference": 0.227, "mean_absolute_difference_as_percent_of_the_mean_size": 23.3, "mean_absolute_difference_in_changes_between_members_as_percent_of_their_mean_size": 37.3}, "r²SCAN against HSE06": {"on_each_member's_sign": {"disagree": 0}, "on_each_pair's_order": {"disagree": 0}, "mean_difference": -0.225, "mean_absolute_difference_as_percent_of_the_mean_size": 20.4, "mean_absolute_difference_in_changes_between_members_as_percent_of_their_mean_size": 12.7}}}, {"quantity": "the classical barrier to capturing an electron, in eV, where the level is in the gap and the curves give one under 2.5", "methods_and_checks": ["DFT, in supercells of 120 to 224 sites, with the screened hybrid HSE06, r²SCAN with 1/ε∞ of exact exchange (DD-r²SCAN), the middle-range hybrid HISS and plain r²SCAN. Each has its own band edges and its own curves, along the line between the two charges' minima. A small v is a vacancy. These missed their lab check: half of 16 in HSE06 were 0.12 to 2.3 eV where the measured activation energy is under 0.09, so a high one doesn't show that the real capture is slow."], "members": [{"member": "(+3/+2)", "note": "+2 is never the stable charge. Its own record has further notes. HSE06's, DD-r²SCAN's and HISS's rest on an extended curve.", "HSE06": 0.02, "DD-r²SCAN": 0.06, "HISS": 0.05}, {"member": "(+1/0)", "note": "+1 is never the stable charge. Its own record has further notes. HSE06's, DD-r²SCAN's and HISS's rest on an extended curve."}, {"member": "(0/-1)", "note": "Its own record has further notes.", "HSE06": 0.01, "DD-r²SCAN": 0.05, "HISS": 0.03, "r²SCAN": 0.0}]}, {"quantity": "the classical barrier to capturing a hole, in eV, where the level is in the gap and the curves give one under 2.5", "methods_and_checks": ["DFT, in supercells of 120 to 224 sites, with the screened hybrid HSE06, r²SCAN with 1/ε∞ of exact exchange (DD-r²SCAN), the middle-range hybrid HISS and plain r²SCAN. Each has its own band edges and its own curves, along the line between the two charges' minima. A small v is a vacancy. These missed their lab check: half of 16 in HSE06 were 0.12 to 2.3 eV where the measured activation energy is under 0.09, so a high one doesn't show that the real capture is slow."], "members": [{"member": "(+3/+2)", "note": "+2 is never the stable charge. Its own record has further notes.", "DD-r²SCAN": 0.02, "HISS": 0.02}, {"member": "(+1/0)", "note": "+1 is never the stable charge. Its own record has further notes. HSE06's and DD-r²SCAN's rest on an extended curve.", "HSE06": 0.05, "DD-r²SCAN": 0.0, "HISS": 0.01}, {"member": "(0/-1)", "note": "Its own record has further notes. HSE06's, DD-r²SCAN's, HISS's and r²SCAN's rest on an extended curve.", "r²SCAN": 0.02}]}]}